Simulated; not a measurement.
{"formula": "Li4CoIrO6", "space_group": "C2", "property": "band gap", "method": {"name": "HSE06, without phonons or spin–orbit coupling", "program": "dft", "known_error": "In our one test on a magnet of a 4d or 5d metal HSE06's gap was about 2 eV wider than the measured one, and in 44 magnetic insulators of 3d metals it missed by 0.7 eV on average."}, "notes": ["Whether the gap is direct is judged in the zone of the magnetic cell, which is twice as large as the crystal's primitive cell and folds its bands.", "If this gap lies between the filled and the empty d levels of Co, HSE06 may overstate it, since in pyrite it sets such levels over 1 eV farther apart than GW does (Zhang and Jiang, 2021, Front. Chem. 9, 747972).", "HSE06 with spin–orbit coupling isn't set up here for magnets.", "Spin–orbit coupling, which is left out, may change this gap.", "An atomic sphere holds only a third to three quarters of a 4d or 5d ion's spin.", "The remaining notes are on the crystal's structure and ground state.", "The ground state's two gaps alone don't show whether spin–orbit coupling has inverted the bands.", "The magnetic orders were compared without spin–orbit coupling, which is strong on Ir, and can change which is lowest.", "r²SCAN+U can choose the wrong magnetic order, or give one to a crystal that really has none."], "caution": "Some of these results are doubtful; see the notes after them.", "structure": {"cell": {"a": 4.979, "b": 8.768, "c": 5.003, "beta": 108.84}, "sites": [["Li", "2a", 0, 0, 0], ["Li", "2a", 0, 0.3247, 0], ["Li", "2a", 0, 0.6852, 0], ["Li", "2b", 0, 0.1742, 0.5], ["Co", "2b", 0, 0.8344, 0.5], ["Ir", "2b", 0, 0.5041, 0.5], ["O", "4c", 0.2215, 0.6734, 0.7299], ["O", "4c", 0.2504, 0.4907, 0.2757], ["O", "4c", 0.2564, 0.3425, 0.7303]], "relaxed_in": "r²SCAN+U (U = 2.3 eV on Co)", "starting_structure": "a calculated one from the Open Quantum Materials Database"}, "values": {"band_gap_eV": 1.56, "gap_type": "direct", "least_direct_gap_eV": 1.56, "band_gap_with_spin_orbit_eV": null, "sizes_of_the_largest_moments_within_atomic_spheres_μB": {"Ir": 0.9, "O": 0.18}}, "ground_state": {"method": "r²SCAN+U", "program": "dft", "energy_above_hull_meV_per_atom": 24, "band_gap_eV": 0.32, "band_gap_with_spin_orbit_eV": 0.18, "magnetic_order": "antiferromagnetic"}, "notes_on_the_results": {"notes": ["HSE06 can hold up moments and open a false gap in a compound of a 4d or 5d metal that is really a metal, as many ruthenates and molybdates are."]}, "run_times": {"this_property": ["HSE06 single point with band energies (24 atoms, 40 k-points, bands at 6 k-points, spin-polarised): 81 s on 16 vCPUs (AMD EPYC)."]}}